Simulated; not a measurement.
{"formula": "Ce6Si4S17", "space_group": "P-1", "property": "a calculation that gave no result", "of": "relaxed structure and ground state", "method": {"name": "PBE", "program": "VASP 6.6.1", "in_general": "The crystal is relaxed with density functional theory in VASP, a plane-wave PAW code, using PBE, a GGA functional, with spin. DFT starts from a learned potential's guess (PET-MAD or PET-OMat) where that lies near the starting structure, and from the starting structure too where the guess goes far. A few collinear magnetic orders are tried wherever a moment survives, and the relaxation keeps the starting symmetry unless such an order lowers it. All this is at 0 K, for perfectly ordered crystals, without zero-point energy, spin–orbit coupling, a Hubbard U or long-range dispersion forces. VASP gives the energies, forces and stresses, and our own optimiser moves the atoms and the cell, with the stress corrected for the finite cutoff."}, "notes": ["Its times may leave out other runs that it had begun."], "structure": {"relaxed_in": null, "starting_structure": "a measured one from the Crystallography Open Database", "before_relaxation": {"space_group": "P-1", "cell": {"a": 8.958, "b": 10.002, "c": 14.265, "alpha": 82.19, "beta": 86.89, "gamma": 89.51}, "sites": [["Ce", "2i", 0.0225, 0.2687, 0.4591], ["Ce", "2i", 0.0816, 0.5789, 0.1666], ["Ce", "2i", 0.1061, 0.8846, 0.8183], ["Ce", "2i", 0.3303, 0.9135, 0.3421], ["Ce", "2i", 0.372, 0.569, 0.6733], ["Ce", "2i", 0.4467, 0.2395, 0.0006], ["Si", "2i", 0.2311, 0.9382, 0.0987], ["Si", "2i", 0.25, 0, 0.5846], ["Si", "2i", 0.2513, 0.559, 0.9227], ["Si", "2i", 0.2735, 0.5567, 0.3949], ["S", "2i", 0.0097, 0.8719, 0.1133], ["S", "2i", 0.0137, 0.9964, 0.6229], ["S", "2i", 0.0422, 0.6473, 0.9524], ["S", "2i", 0.0718, 0.6453, 0.721], ["S", "2i", 0.1059, 0.7, 0.346], ["S", "2i", 0.1841, 0.4821, 0.5327], ["S", "2i", 0.2477, 0.1134, 0.1681], ["S", "2i", 0.2585, 0.3851, 0.8502], ["S", "2i", 0.2946, 0.8095, 0.5402], ["S", "2i", 0.2972, 0.4107, 0.3047], ["S", "2i", 0.3117, 0.1351, 0.4627], ["S", "2i", 0.3215, 0.9808, 0.9572], ["S", "2i", 0.3407, 0.5015, 0.0567], ["S", "2i", 0.3555, 0.0297, 0.7074], ["S", "2i", 0.3674, 0.7844, 0.1666], ["S", "2i", 0.3855, 0.7114, 0.8395], ["S", "2i", 0.4818, 0.652, 0.3981]]}}, "notes_on_the_results": {"notes": ["The electrons did not reach self-consistency."]}, "run_times": {"this_calculation": ["The learned potential PET-MAD, first guess at the structure, which DFT may not use (54 atoms): 14 s on 4 vCPUs (Intel Xeon).", "VASP, PBE single point, with its SCF unconverged, 2 runs (54 atoms, 4 k-points, spin-polarised, light settings): 98 min to 1.8 h each on 32 vCPUs (AMD EPYC).", "VASP, check of an input that wasn't run, unfinished: 2 s on 32 vCPUs (AMD EPYC).", "Together these used 111 vCPU-hours."]}}